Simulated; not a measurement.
{"formula": "Cu2V2O7", "space_group": "C2/c", "property": "lattice thermal conductivity", "of": {"temperature_K": 300}, "method": {"name": "the phonons' Boltzmann equation with three-phonon, four-phonon and isotope scattering but none by spins, and wave-like tunnelling between branches, on forces from r²SCAN", "program": "The DFT code, and phono3py 4.13, with our own scripts for the force constants, the four-phonon rates and the isotopes' scattering", "known_error": "In our test of r²SCAN near 300 K on 44 crystals that are bonded in three dimensions, it lay typically 13% above single crystals' measured values and 50% above polycrystals', and one in ten was off by a factor of 2. None of those was a metal or a magnet, or held hydrogen. Our first tests had four-phonon rates from the quartic constants alone. With this record's method, on r²SCAN's or r²SCAN+rVV10's forces from the DFT code, 68 crystals' conductivities near 300 K lay a median of 12% above their measured values, and missed them by a factor of 1.3 on average. Most of those have no molecular ion."}, "notes": ["The conductivity is a mean over directions, for the perfect lattice as it is at 0 K, whether or not that survives to this temperature.", "The force constants were fitted to the forces in 70 randomly displaced supercells, with Born charges found by perturbation theory with PBEsol+U, on the crystal as relaxed in that, with a U of 7 eV on Cu and 2.4 eV on V.", "The forces are those of the antiferromagnetic state that was calculated, at 0 K. Heat that the spins carry is left out, and so is their scattering of phonons. That scattering would lower the lattice's part, above all where the spins are disordered. In our test at 300 K, MnF₂, MnO and MnTe, and NiO and Fe₂O₃ with a U, came out at 0.7 to 1.4 times their measured conductivities, but Cr₂O₃ at 3.4 times.", "The strongest bonds set the cubic forces' share, which says little of a loosely held atom.", "The carriers' medians are weighted by the heat that each mode carries, and that of the free path needn't be the product of the other two. These medians follow whichever modes still carry the heat, so more scattering can raise them.", "Branches are counted from the lowest at each wavevector.", "The phonons' mesh has 250 wavevectors, and a listed mode's share of the heat is that of all its equivalent wavevectors together. The modes nearest Γ also stand for the longer waves that the mesh misses, so their shares, and those of the lowest frequencies, depend on the mesh. The four-phonon rates are sampled at random, so the lifetime and share of a mode that is scattered mostly that way can be far off.", "Tunnelling between branches is in the conductivity, and is left out of the shares of the heat and of the medians.", "An element's sites are numbered in the order in which the structure lists them.", "The heat capacity and the diffusivity too are the vibrations' alone.", "Wavevectors q are in the reciprocal axes of the conventional cell.", "The remaining notes are on the crystal's structure and ground state.", "r²SCAN can choose the wrong magnetic order, or give one to a crystal that really has none."], "caution": "The crystal's structure or ground state is in some doubt; see the notes after the results.", "structure": {"cell": {"a": 7.75, "b": 7.951, "c": 10.087, "beta": 109.86}, "sites": [["Cu", "8f", 0.1889, 0.0714, 0.4856], ["V", "8f", 0.2211, 0.2797, 0.7861], ["O", "4e", 0, 0.6307, 0.25], ["O", "8f", 0.1237, 0.0903, 0.1023], ["O", "8f", 0.2741, 0.405, 0.1371], ["O", "8f", 0.2394, 0.2512, 0.3731]], "relaxed_in": "r²SCAN", "starting_structure": "a calculated one from the Materials Project"}, "values": {"conductivity_W_per_m_K": 2.5, "conductivity_by_axis_W_per_m_K": {"a": 1.9, "b": 2.6, "c": 3.2}, "principal_conductivities_W_per_m_K": [1.6, 2.6, 3.2], "isotopically_pure_conductivity_W_per_m_K": 2.5, "conductivity_in_100_nm_grains_W_per_m_K": 2.1, "conductivity_by_axis_within_one_100_nm_grain_W_per_m_K": {"a": 1.6, "b": 2.3, "c": 2.8}, "frequency_below_which_heat_is_carried_in_100_nm_grains_cm-1": {"50%": 74, "90%": 314}, "percent_of_heat_by_the_lowest_three_branches_in_100_nm_grains": 48, "lattice_thermal_diffusivity_mm2_per_s": 1.1, "isochoric_heat_capacity_MJ_per_m3_K": 2.31, "heat_carriers": {"median_free_path_nm": 7.4, "median_speed_km_per_s": 2.3, "median_lifetime_ps": 3.2, "percent_of_heat_capacity_that_carries_half_the_heat": 1.5}, "frequency_below_which_heat_is_carried_cm-1": {"50%": 58, "90%": 279}, "percent_of_heat_by_frequency_cm-1": {"0 to 100": 65, "100 to 200": 20, "200 to 300": 6, "300 to 400": 3, "400 to 500": 1, "500 to 600": 0, "600 to 700": 1, "over 700": 4}, "percent_of_heat_by_branch": {"1": 23, "2": 23, "3": 10, "4": 2, "5": 1, "6": 2, "7 to 66": 38}, "modes_that_carry_the_most_heat": [{"branch": 2, "at": "q = (0, 1/5, 0)", "equivalent_wavevectors": 2, "frequency_cm-1": 34, "speed_km_per_s": 4.0, "lifetime_ps": 19, "percent_of_heat": 3.5}, {"branch": 2, "at": "q = (1/5, 1/5, 0)", "equivalent_wavevectors": 4, "frequency_cm-1": 37, "speed_km_per_s": 3.6, "lifetime_ps": 13, "percent_of_heat": 3.1}, {"branch": 2, "at": "q = (0, 0, 1/5)", "equivalent_wavevectors": 2, "frequency_cm-1": 27, "speed_km_per_s": 3.8, "lifetime_ps": 25, "percent_of_heat": 3.1}, {"branch": 1, "at": "q = (0, 0, 1/5)", "equivalent_wavevectors": 2, "frequency_cm-1": 17, "speed_km_per_s": 3.1, "lifetime_ps": 32, "percent_of_heat": 2.6}, {"branch": 1, "at": "q = (1/5, 0, 0)", "equivalent_wavevectors": 2, "frequency_cm-1": 18, "speed_km_per_s": 2.3, "lifetime_ps": 44, "percent_of_heat": 2.6}, {"branch": 3, "at": "q = (0, 0, 1/5)", "equivalent_wavevectors": 2, "frequency_cm-1": 47, "speed_km_per_s": 6.5, "lifetime_ps": 7.0, "percent_of_heat": 2.6}, {"branch": 2, "at": "q = (0, 1/5, 1/5)", "equivalent_wavevectors": 4, "frequency_cm-1": 34, "speed_km_per_s": 3.0, "lifetime_ps": 13, "percent_of_heat": 2.1}, {"branch": 2, "at": "q = (1/5, 0, 0)", "equivalent_wavevectors": 2, "frequency_cm-1": 19, "speed_km_per_s": 2.2, "lifetime_ps": 38, "percent_of_heat": 2.0}], "heat_capacity_weighted_anharmonic_linewidth_percent_of_frequency": 3.1, "cubic_forces_at_classical_thermal_displacements_percent_of_harmonic": 16, "four_phonon_percent_of_heat_carrying_phonons_scattering": 15, "tunnelling_percent_of_conductivity": 20}, "ground_state": {"method": "r²SCAN", "program": "dft", "energy_above_hull_meV_per_atom": 0, "magnetic_order": "antiferromagnetic"}, "notes_on_the_results": {"notes": ["The isotopes' scattering is by Tamura's formula, with each atom's density of modes from our own sum over 15,151 wavevectors, in place of phono3py's widths.", "The four-phonon rates are our own sum of the golden rule. Beside the quartic constants, their amplitude has the cubic ones in second order, which cancel much of the quartic term where stiff bonds swing.", "Resonances, which the three-phonon rates already count, are subtracted from the four-phonon ones, and a rate that then falls below zero is set to zero.", "The direction of the lowest principal value lies 5° from the normal to b and c.", "The conductivity would be 16% higher without four-phonon scattering, and 1% lower in the relaxation-time approximation.", "Our own correction for the longest sound waves, which phono3py's mesh samples poorly, gives 11% of the conductivity.", "The grains' walls are taken to scatter every phonon. The conductivity in grains includes 0.51 W/(m K) of tunnelling, which was calculated again with the walls' scattering added to the modes' widths. The values by axis within one grain include tunnelling.", "Tunnelling isn't calculated again for the mean values without four-phonon scattering and with one isotope of each element, but is held at 0.51 W/(m K).", "By the fitted force constants, the lowest optical mode at Γ is 61 cm⁻¹, with 81% of its kinetic energy on O (49% on O3 and 16% on O1) and 15% on V; and the lowest mode of the waves that double the cell, at q = (0, 0, 1/2), is 42 cm⁻¹, moving the atoms mostly along a, with 39% of its kinetic energy on Cu, 33% on O (14% on O4) and 28% on V. A mode can be low because its atoms are heavy, so these shares needn't show which atom is held most loosely.", "A separate calculation of its harmonic spectrum, by frozen waves, found no imaginary mode at its own wavevectors.", "The remaining notes are on the crystal's structure and ground state.", "The crystal's relaxation moved far from the starting structure.", "Without a U, the gap in r²SCAN of a compound with moments on an open d shell can be several times too narrow."]}, "run_times": {"this_property": ["Drawing of randomly displaced supercells: 2 s on 4 vCPUs (AMD EPYC).", "r²SCAN single point, 74 runs (spin-polarised): from 20 s (66 atoms, 6 k-points) to 95 s (110 atoms, 12 k-points) on 16 vCPUs (AMD EPYC), summing to 57 min.", "PBEsol+U single point, 4 runs (22 atoms, spin-polarised): from 17 s (24 k-points, light settings) to 33 s (30 k-points) on 4 vCPUs (AMD EPYC), summing to 96 s.", "PBEsol+U single point (22 atoms, 144 k-points, spin-polarised): 28 s on 16 vCPUs (AMD EPYC).", "PBEsol+U search for the lowest filling of the orbitals, 2 runs (22 atoms, 9 k-points, spin-polarised, light settings): 16 to 30 s each on 4 vCPUs (AMD EPYC).", "PBEsol+U relaxation (22 atoms, 30 k-points, spin-polarised, 8 steps): 23 s on 16 vCPUs (AMD EPYC).", "PBEsol+U single point with band energies, 3 runs (22 atoms, 144 k-points, spin-polarised): from 21 s (bands at 10 k-points) to 54 s (bands at 79 k-points) on 16 vCPUs (AMD EPYC), summing to 1.8 min.", "PBEsol+U DFPT permittivity and Born charges with their ground state (22 atoms, 48 k-points, further k-points of its own for the field's response, spin-polarised): 59 s on 16 vCPUs (AMD EPYC).", "phono3py and our own script, phonon Boltzmann transport with three-phonon scattering and randomly sampled four-phonon processes, after a fit of force constants to given forces (22 atoms, 250 three-phonon q-points): 14 min on 16 vCPUs (Intel Xeon).", "Together these used 20 vCPU-hours."]}}